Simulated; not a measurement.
{"formula": "SrSm2Al2O7", "space_group": "I4/mmm", "property": "Seebeck coefficient against doping and temperature", "of": {"carriers": "holes"}, "method": {"name": "Boltzmann equation at a constant relaxation time, on HSE06's bands without spin–orbit coupling, as our own script fitted them to its levels and r²SCAN's", "program": "Our DFT code and BoltzTraP2 26.3.1", "known_error": "In our only tests with gaps over 1 eV in r²SCAN, on three oxides and TiCoSb, whose gaps reach 2.2 eV, it fell short of all 14 measured coefficients, typically by a third. Those tests were with spin–orbit coupling."}, "notes": ["BoltzTraP2 interpolated the bands from 114 k-points that symmetry leaves distinct, and misses further points near the edges by about 2 meV.", "Each mass is that of one parabolic band with as many holes and the same conductivity or Seebeck coefficient.", "While one sign of carrier conducts, the coefficient depends on how the relaxation time changes with energy, and not on its length. The second set of values has scattering in proportion to the density of states, which in doped crystals missed measurements by more, nearly always falling short, and sometimes had the wrong sign.", "Doping only moves the Fermi level in the static crystal's bands, which is crude at 10²¹ per cm³. Phonon drag and polarons are left out, and whether the crystal can be so doped or so heated isn't calculated.", "The remaining notes are on the crystal's structure and ground state.", "Sm is calculated as trivalent, with its 4f electrons held in the core, so their moment and levels are left out. Its PAW file is pslibrary's, regenerated with an added f projector that was set by agreement with VASP.", "Sm's empty 4f level may really lie below the conduction band, and narrow the gap.", "The gap in r²SCAN is usually too narrow, unless a real 4f level lies inside it."], "caution": "Some of these results are doubtful; see the notes after them.", "structure": {"cell": {"a": 3.71, "c": 19.926}, "sites": [["Sr", "2a", 0, 0, 0], ["Sm", "4e", 0, 0, 0.1811], ["Al", "4e", 0, 0, 0.4065], ["O", "2b", 0, 0, 0.5], ["O", "4e", 0, 0, 0.2973], ["O", "8g", 0, 0.5, 0.103]], "relaxed_in": "r²SCAN", "starting_structure": "a calculated one from the Open Quantum Materials Database"}, "values": {"net_doping_per_cm3": [1e+18, 1e+19, 1e+20, 1e+21], "seebeck_coefficient_microvolt_per_K": {"300 K": [618, 420, 227, 82], "600 K": [727, 529, 334, 164], "900 K": [810, 612, 415, 232]}, "seebeck_coefficient_with_scattering_by_density_of_states_microvolt_per_K": {"300 K": [576, 378, 186, 21], "600 K": [659, 460, 264, 81], "900 K": [724, 525, 328, 139]}, "seebeck_coefficient_by_axis_microvolt_per_K": {"a": {"300 K": [614, 416, 222, 70], "600 K": [716, 518, 323, 153], "900 K": [801, 602, 406, 224]}, "c": {"300 K": [899, 701, 493, 189], "600 K": [864, 665, 463, 244], "900 K": [880, 682, 482, 280]}}, "conductivity_over_relaxation_time_1e18_per_ohm_m_s": {"300 K": [0.021, 0.21, 2.0, 16], "600 K": [0.015, 0.15, 1.4, 12], "900 K": [0.01, 0.1, 1.0, 8.9]}, "conductivity_over_relaxation_time_by_axis_1e18_per_ohm_m_s": {"a": {"300 K": [0.031, 0.31, 3.0, 21], "600 K": [0.021, 0.21, 2.0, 16], "900 K": [0.013, 0.13, 1.3, 12]}, "c": {"300 K": [0.00085, 0.0087, 0.11, 4.9], "600 K": [0.0033, 0.033, 0.34, 4.4], "900 K": [0.0036, 0.036, 0.37, 3.8]}}, "fermi_level_below_the_valence_band_top_eV": {"300 K": [-0.13, -0.07, 0.0, 0.11], "600 K": [-0.32, -0.2, -0.08, 0.06], "900 K": [-0.55, -0.37, -0.19, 0.0]}, "conductivity_mass_in_electron_masses": {"300 K": [1.4, 1.4, 1.4, 1.8], "600 K": [1.9, 1.9, 2.0, 2.4], "900 K": [2.8, 2.8, 2.8, 3.2]}, "seebeck_mass_in_electron_masses": {"300 K": [2.6, 2.6, 2.6, 2.9], "600 K": [3.1, 3.1, 3.1, 3.5], "900 K": [3.9, 3.9, 3.9, 4.2]}, "highest_power_factor_over_relaxation_time_1e10_W_per_m_K2_s": {"300 K": 12, "600 K": 32, "900 K": 48}, "doping_at_that_power_factor_per_cm3": {"300 K": 3e+20, "600 K": 1e+21, "900 K": 1e+21}, "seebeck_coefficient_at_that_power_factor_microvolt_per_K": {"300 K": 153, "600 K": 164, "900 K": 232}, "gap_of_these_bands_eV": 5.06}, "ground_state": {"method": "r²SCAN", "program": "our DFT code", "energy_above_hull_meV_per_atom": 0, "magnetic_order_without_4f_moments": "none"}, "notes_on_the_results": {"notes": ["The bands are r²SCAN's, corrected by a fit to HSE06's own levels at 58 k-points. Near the edges the fit misses a point that is left out of it by about 2 meV, on average.", "The bands have a gap of 5.06 eV, against a gap of 4.08 eV in r²SCAN. The 4f electrons of Sm are held in the core. That leaves out their moments, which would scatter the carriers, and their levels, which may lie in the gap and trap them.", "Within 0.3 eV of their top, the valence bands have maxima at the zone-boundary point k = (0.5, 0.5, 0) (one valley), at the zone-boundary point k = (0.5, 0.5, 0) (one valley, 0.02 eV lower), at the zone-boundary point k = (0.5, 0.5, 0) (2 valleys, 0.10 eV lower) and at a point near k = (0.31, 0.06, 1) (4 valleys, 0.23 eV lower). Here k is in the reciprocal axes of the conventional cell. Valleys with a barrier of under 15 meV between them count as one.", "These bands leave out spin–orbit coupling, which our DFT code can't give with the PAW files that we made to hold 4f in the core. It would change the coefficient wherever it splits or moves a band's edge. In VASP's r²SCAN, the bands have a gap of 4.06 eV with it, and a gap of 4.07 eV without.", "The values without an axis are for grains of all orientations side by side. It can conduct under 5% as well along c as it does at best, so the coefficient there is of little use.", "The highest power factor is sought among the dopings of 10¹⁷ to 10²¹ per cm³ that give the coefficient the carriers' own sign, and leave the Fermi level within 0.5 eV of the gap. At 600 and 900 K it is still rising at one of those limits."]}, "run_times": {"this_property": ["Our DFT code, r²SCAN single point with band energies, 5 runs (12 atoms, 72 k-points): from 4 s (bands at 17 k-points) to 15 s (bands at 40 k-points) on 4 vCPUs, summing to 42 s.", "Gaussian-process model of a hybrid's correction to the bands, 3 runs: 1 to 2 s each on 4 vCPUs (AMD EPYC), summing to 4 s.", "Our DFT code, HSE06 single point with band energies, 2 runs (12 atoms, 49 k-points, light settings): 1.8 min (bands at 20 k-points) and 2.1 min (bands at 28 k-points) on 16 vCPUs (Intel Xeon).", "BoltzTraP2, band interpolation and Boltzmann transport (12 atoms, 9 bands, 114 irreducible k-points): 5 s on 4 vCPUs (AMD EPYC).", "BoltzTraP2, band interpolation and search for valleys (12 atoms, 9 bands, 114 irreducible k-points): 3 s on 4 vCPUs (AMD EPYC).", "Together these used 67 vCPU-minutes."]}}